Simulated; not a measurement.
{"formula": "Cd2Sn2Sb3P", "space_group": "C2", "property": "lattice thermal conductivity", "of": {"temperature_K": 600}, "method": {"name": "the phonons' Boltzmann equation with three-phonon, four-phonon and isotope scattering but none by electrons, and wave-like tunnelling between branches, on forces from r²SCAN+rVV10", "program": "The DFT code, phono3py 4.13 and FourPhonon 1.3, with our own scripts for the force constants", "known_error": "In our test of r²SCAN near 300 K on 7 crystals with such strongly damped phonons, it was typically a factor of 1.4 from the measured value, and mostly too low. None of those was a metal or a magnet, or held hydrogen."}, "notes": ["Sb and P are ordered here on sites with like surroundings, over which a real sample may mix them at random. The conductivity is the ordered model's. Scattering by disorder is left out, so the disordered alloy's may be several times lower, above all where it mixes unlike masses.", "The conductivity is a mean over directions, for the perfect lattice as it is at 0 K, whether or not that survives to this temperature.", "The force constants were fitted to the forces in 178 randomly displaced supercells, without the long-range forces of Born charges, which need a gap.", "The strongest bonds set the cubic forces' share, which says little of a loosely held atom.", "The carriers' medians are weighted by the heat that each mode carries, and that of the free path needn't be the product of the other two. These medians follow whichever modes still carry the heat, so more scattering can raise them.", "Branches are counted from the lowest at each wavevector.", "The phonons' mesh has 1,210 wavevectors, and a listed mode's share of the heat is that of all its equivalent wavevectors together. The modes nearest Γ also stand for the longer waves that the mesh misses, so their shares, and those of the lowest frequencies, depend on the mesh. The four-phonon rates are sampled at random, so the lifetime and share of a mode that is scattered mostly that way can be far off.", "Tunnelling between branches is in the conductivity, and is left out of the shares of the heat and of the medians.", "The grains' walls are taken to scatter every phonon. The values by axis within one grain have the bulk crystal's tunnelling.", "An element's sites are numbered in the order in which the structure lists them.", "The heat capacity and the diffusivity too are the vibrations' alone.", "The supercells' electrons are smeared by 0.2 eV, which weakens any anomaly that comes from the Fermi surface.", "Wavevectors q are in the reciprocal axes of the conventional cell.", "The values leave out spin–orbit coupling."], "caution": "Some of these results are doubtful; see the notes after them.", "structure": {"cell": {"a": 13.976, "b": 6.402, "c": 6.34, "beta": 116.14}, "sites": [["Cd", "4c", 0.1145, 0, 0.841], ["Sn", "4c", 0.121, 0.4638, 0.3845], ["Sb", "2a", 0, 0.7268, 0], ["Sb", "4c", 0.2497, 0.7253, 0.758], ["P", "2b", 0, 0.2407, 0.5]], "relaxed_in": "r²SCAN+rVV10", "starting_structure": "a calculated one from the Open Quantum Materials Database"}, "values": {"conductivity_W_per_m_K": 2.0, "conductivity_by_axis_W_per_m_K": {"a": 2.0, "b": 2.0, "c": 1.9}, "isotopically_pure_conductivity_W_per_m_K": 2.0, "conductivity_in_100_nm_grains_W_per_m_K": 1.2, "conductivity_by_axis_within_one_100_nm_grain_W_per_m_K": {"a": 1.1, "b": 1.2, "c": 1.1}, "frequency_below_which_heat_is_carried_in_100_nm_grains_cm-1": {"50%": 34, "90%": 87}, "percent_of_heat_by_the_lowest_three_branches_in_100_nm_grains": 56, "lattice_thermal_diffusivity_mm2_per_s": 1.5, "isochoric_heat_capacity_MJ_per_m3_K": 1.29, "heat_carriers": {"median_free_path_nm": 74, "median_speed_km_per_s": 1.9, "median_lifetime_ps": 35, "percent_of_heat_capacity_that_carries_half_the_heat": 0.45}, "frequency_below_which_heat_is_carried_cm-1": {"50%": 22, "90%": 71}, "percent_of_heat_by_frequency_cm-1": {"0 to 10": 6, "10 to 20": 35, "20 to 30": 24, "30 to 40": 9, "40 to 50": 7, "50 to 60": 7, "60 to 70": 3, "70 to 80": 2, "80 to 90": 3, "90 to 100": 2, "over 100": 3}, "percent_of_heat_by_branch": {"1": 28, "2": 26, "3": 20, "4": 2, "5": 4, "6": 4, "7 to 24": 16}, "modes_that_carry_the_most_heat": [{"branch": 3, "at": "q = (1/5, 0, 0)", "equivalent_wavevectors": 2, "frequency_cm-1": 18, "speed_km_per_s": 3.4, "lifetime_ps": 110, "percent_of_heat": 3.3}, {"branch": 3, "at": "q = (1/5, 0, −1/11)", "equivalent_wavevectors": 2, "frequency_cm-1": 21, "speed_km_per_s": 3.6, "lifetime_ps": 90, "percent_of_heat": 3.2}, {"branch": 3, "at": "q = (0, 0, 1/11)", "equivalent_wavevectors": 2, "frequency_cm-1": 20, "speed_km_per_s": 3.6, "lifetime_ps": 89, "percent_of_heat": 3.1}, {"branch": 3, "at": "q = (0, 1/11, 0)", "equivalent_wavevectors": 2, "frequency_cm-1": 17, "speed_km_per_s": 3.5, "lifetime_ps": 100, "percent_of_heat": 3.1}, {"branch": 1, "at": "q = (0, 0, 1/11)", "equivalent_wavevectors": 2, "frequency_cm-1": 9, "speed_km_per_s": 2.1, "lifetime_ps": 180, "percent_of_heat": 2.2}, {"branch": 2, "at": "q = (0, 1/11, 1/11)", "equivalent_wavevectors": 4, "frequency_cm-1": 14, "speed_km_per_s": 2.1, "lifetime_ps": 100, "percent_of_heat": 2.1}, {"branch": 2, "at": "q = (1/5, 1/11, 0)", "equivalent_wavevectors": 4, "frequency_cm-1": 15, "speed_km_per_s": 2.1, "lifetime_ps": 92, "percent_of_heat": 1.8}, {"branch": 1, "at": "q = (1/5, 0, 0)", "equivalent_wavevectors": 2, "frequency_cm-1": 11, "speed_km_per_s": 2.1, "lifetime_ps": 160, "percent_of_heat": 1.8}], "heat_capacity_weighted_anharmonic_linewidth_percent_of_frequency": 4.1, "that_linewidth_without_four_phonon_scattering_percent": 2.6, "cubic_forces_at_classical_thermal_displacements_percent_of_harmonic": 27, "four_phonon_percent_of_heat_carrying_phonons_scattering": 25, "tunnelling_percent_of_conductivity": 5}, "ground_state": {"method": "r²SCAN+rVV10", "program": "dft", "energy_above_hull_meV_per_atom": 17, "magnetic_order": "none"}, "notes_on_the_results": {"notes": ["In r²SCAN+rVV10 the crystal has no gap, or one of under 0.1 eV. Heat that electrons carry, which is most of a good metal's, is left out, and so is their scattering of phonons. In our test, InAs, InSb and black phosphorus, whose calculated gaps are under 0.1 eV, came within 13% of their measured conductivities. Cu, TiC and θ-TaN came within 15% of the lattice's part in published calculations that have that scattering, but W was 4 times as high. Al was about 2 to 3.5 times as high as published even without it. TiN, HfN, TaC and NbC, which were checked for their high values, were 4 to 9 times as high as published lattice parts.", "The conductivity would be 37% higher without four-phonon scattering, and 1% lower in the relaxation-time approximation.", "Our own correction for the longest sound waves, which phono3py's mesh samples poorly, gives 15% of the conductivity.", "Tunnelling isn't calculated again for the mean values without four-phonon scattering, with one isotope of each element and in grains, but is held at 0.10 W/(m K).", "By the fitted force constants, the lowest optical mode at Γ is 36 cm⁻¹, with 48% of its kinetic energy on Cd, 36% on Sb (18% on Sb2 and 18% on Sb1) and 14% on Sn; and the lowest mode of the waves that double the cell, at q = (1/2, 1/2, 1/2), is 30 cm⁻¹, with 44% of its kinetic energy on Sb (32% on Sb2 and 12% on Sb1), 42% on Cd and 14% on Sn. Under 40 cm⁻¹ the fit can be off by tens of cm⁻¹, and can hide a weak instability.", "At 600 K its phonons are strongly damped. Heat then also shifts their frequencies, which is left out, and can change the value by a third or more.", "A separate calculation of its harmonic spectrum, by frozen waves, found no imaginary mode at its own wavevectors.", "The remaining notes are on the crystal's structure and ground state.", "In r²SCAN+rVV10, a gap as narrow as this crystal's is often half the real one, or less."]}, "run_times": {"this_property": ["Drawing of randomly displaced supercells: 2 s on 4 vCPUs (AMD EPYC).", "r²SCAN+rVV10 single point, 182 runs: from 12 s (24 atoms, 16 k-points) to 59 s (40 atoms, 24 k-points) on 16 vCPUs (AMD EPYC), summing to 83 min.", "phono3py and FourPhonon, phonon Boltzmann transport with three-phonon scattering and randomly sampled four-phonon processes, after a fit of force constants to given forces (8 atoms, 1,210 three-phonon q-points): 4.1 min on 16 vCPUs (AMD EPYC).", "Together these used 23 vCPU-hours."]}}